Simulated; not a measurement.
{"property": "cleavage", "host": "TiSi2", "host_structure": "C49", "plane": "(0 0 1)", "series": ["The cleavage of C49 TiSi2", "The cleavage of C49 crystals on (0 0 1)"], "definition": "The work of separation is the energy to part the crystal at a cut, per unit area, and so is the sum of the two new faces' energies. The rigid one moves the two sides apart with no atom relaxed, and the traction is its slope with the opening. The cut is the one with the lowest relaxed work that was found in the plane's own cell, and the lowest work also counts any wider cell that was searched. Griffith's toughness is the stress intensity at which a sharp mode-I crack on this plane releases the lowest work, by anisotropic elasticity in plane strain. It is given as a range over the directions of the crack's front. It leaves out lattice trapping and plastic flow, so a ductile metal's real toughness is far higher. The z axis is the plane's normal, so a slab's upper face is (0 0 1).", "method": "r²SCAN in VASP 6.6.1 (a patched build), on 30 atoms that are 17.8 Å thick, in a cell of 3.53 × 6.99 Å at 75°, with about 12.5 Å of vacuum once they're apart. The learned potential PET-MAD ranked 6 cuts of the plane's own cell, and searched the lowest for other forms, in 154 relaxations from shakes and bursts of heat. It searched 2 doubled cells likewise, for reconstructions and stepped cuts, in 809 more. r²SCAN then relaxed the starts that are listed, and every value and structure here is DFT's. No atom was added or removed, and a reconstruction of a longer period would be missed. Proposed forms in which a layer peels off were left out, since in a metastable crystal they begin another phase. So were clean faces on which the search's heat or hard shakes had put an atom on another element's site, or sunk one metal below another, which takes diffusion. The slab's middle, with 6 of its atoms, was held as in the crystal. The rest was relaxed on 20 k-points, and the energy is on 63 k-points, with Methfessel–Paxton smearing of 0.2 eV and, where its faces differ, a dipole correction. A relaxation had that only if the slab has a gap and its two vacuum levels differ by over 1 eV. The closed cell has the same points in the plane, and its cut was opened by lengthening its third vector, with fewer points along that as it opens, which can move the curve's tail by up to 3% of the work. All values are from plane waves to 600 eV and the PAW datasets Ti_sv_GW and Si. Stresses were corrected for the basis's Pulay stress. Moments, parallel on each face, were tried on any d elements among the atoms that lose bonds. A magnetic state is given if it's over 4 meV lower, so where moments are just setting in, a traction can be too high by a few per cent of the peak. PBEsol, RPBE and r²SCAN+rVV10 repeated the key energies, and the traction at r²SCAN's peak, as single points on its structures, strained to their own lattices, but for r²SCAN+rVV10, which is on r²SCAN's. The other functionals had the starting moments of r²SCAN's magnetic states, and tried no others. Bader's charges are from critic2. Neighbours are listed out to 3.06 Å, or to 1.22 times the nearest one's distance if that is more, and gaps are those on the k-mesh. There is no spin–orbit coupling, zero-point motion or temperature.", "known_errors": "The main method missed its check against published measurements, most of them taken from abstracts or at second hand: Griffith's toughness was off by 64% (1.3 MPa√m) at the median of 12 measured planes of metallic crystals, and too low in 9, as plastic flow adds to the real one, and the order was right in 60% of the pairs whose measurements differ by over 30%. The plane of lowest toughness was one that is seen to cleave most readily in 36 of 47 crystals. In a sample of planes, a finer k-mesh or a thicker slab moved the work by under 1%, but by 3% where a face reconstructs deeply. Single points in a second code, our DFT code, on the same structures gave most works within 2%, and all within about 4%. With dispersion a slab still attracts its images: twice the vacuum raised such functionals' works by up to 0.013 J/m², which is 3% of a layered crystal's. A harder search of the wider cells was then added wherever a wider form competes, except in metallic elements, but such a plane may have a still lower one. The traction is that of the cut of the lowest rigid work, and on the learned potential another cut's peak is over 10% lower in 4% of planes.", "rigid_work_of_separation_J_per_m2": {"r2SCAN": 3.57, "PBEsol": 3.82, "RPBE": 3.04, "r2SCAN+rVV10": 4.02}, "relaxed_work_of_separation_J_per_m2": {"r2SCAN": 3.28, "PBEsol": 3.61, "RPBE": 2.79, "r2SCAN+rVV10": 3.74}, "agreement_on_the_lowest_work": "The methods span 0.95 J/m², or 28% of their mean size.", "peak_traction_GPa": {"r2SCAN": 35.4, "PBEsol": 35.6, "RPBE": 31.1, "r2SCAN+rVV10": 36.2}, "agreement_on_the_traction": "The methods span 5.1 GPa, or 15% of their mean size.", "opening_at_the_peak_r2SCAN_ang": 0.55, "Griffith_toughness_r2SCAN_MPa_sqrt_m": [0.99, 1.01], "stiffness_along_the_normal_r2SCAN_GPa": 327, "cut": {"bonds_broken_in_the_cell": "1 Si–Si of 2.38 Å, 2 Si–Si of 2.51 Å, 4 Ti–Si of 2.58 Å, 2 Ti–Si of 2.66 Å", "outermost_atoms": "1 Ti + 2 Si on both faces", "gap_between_its_atomic_planes_ang": 1.78, "bonds_broken_per_nm2": 37.7, "rigid_work_per_broken_bond_r2SCAN_eV": 0.59}, "perfect_crystal_r2SCAN": {"space_group": "Cmcm (63)", "conventional_cell_to_which_the_indices_refer": {"a_ang": 3.526, "b_ang": 13.524, "c_ang": 3.565}, "atoms": [{"element": "Ti", "neighbours_ang": "4 Si at 2.580, 4 Si at 2.661, 2 Si at 2.806", "bader_charge_e": 1.21}, {"element": "Si", "neighbours_ang": "4 Si at 2.507, 4 Ti at 2.661", "bader_charge_e": -0.46}, {"element": "Si", "neighbours_ang": "2 Si at 2.378, 4 Ti at 2.580, 2 Ti at 2.806", "bader_charge_e": -0.75}]}, "rigid_opening_r2SCAN": {"columns": ["opening_ang", "energy_J_per_m2", "traction_GPa"], "rows": ["0 | 0.0 | 0.07", "0.15 | 0.144 | 17.8", "0.3 | 0.502 | 28.8", "0.45 | 0.982 | 34.3", "0.55 | 1.332 | 35.4", "0.6 | 1.509 | 35.1", "0.8 | 2.158 | 27.8", "1.05 | 2.686 | 15.5", "1.4 | 3.054 | 6.65", "1.9 | 3.272 | 2.88", "2.6 | 3.411 | 1.46", "3.6 | 3.513 | 0.61", "apart | 3.568 | –"]}, "starts_on_the_coarser_mesh_r2SCAN": [{"start": "the potential's lowest", "cut": {"bonds_broken_in_the_cell": "1 Si–Si of 2.38 Å, 2 Si–Si of 2.51 Å, 4 Ti–Si of 2.58 Å, 2 Ti–Si of 2.66 Å, 2 Ti–Si of 2.81 Å", "outermost_atoms": "1 Si on the upper face and 1 Ti + 1 Si on the lower", "shape": "it shares one atomic plane's atoms between the sides"}, "work_J_per_m2": 3.83, "ended": "with atoms on other sites"}, {"start": "the rigid cut", "work_J_per_m2": 3.28, "ended": "as the one given"}, {"start": "the rigid cut", "cut": {"bonds_broken_in_the_cell": "1 Si–Si of 2.38 Å, 2 Si–Si of 2.51 Å, 4 Ti–Si of 2.58 Å, 4 Ti–Si of 2.66 Å", "outermost_atoms": "1 Si on the upper face and 1 Ti + 1 Si on the lower", "shape": "it shares one atomic plane's atoms between the sides"}, "work_J_per_m2": 4.35}, {"start": "the rigid cut", "cut": {"bonds_broken_in_the_cell": "1 Si–Si of 2.38 Å, 2 Si–Si of 2.51 Å, 4 Ti–Si of 2.58 Å, 2 Ti–Si of 2.66 Å, 2 Ti–Si of 2.81 Å", "outermost_atoms": "1 Si on the upper face and 1 Ti + 1 Si on the lower", "shape": "it shares one atomic plane's atoms between the sides"}, "work_J_per_m2": 4.57}, {"start": "the potential's lowest", "cut": {"bonds_broken_in_the_cell": "1 Si–Si of 2.38 Å, 2 Si–Si of 2.51 Å, 4 Ti–Si of 2.58 Å, 2 Ti–Si of 2.66 Å, 2 Ti–Si of 2.81 Å", "outermost_atoms": "1 Si on the upper face and 1 Ti + 1 Si on the lower", "shape": "it shares one atomic plane's atoms between the sides"}, "work_J_per_m2": 4.33}, {"start": "another start's end, with its atoms renumbered", "cut": {"bonds_broken_in_the_cell": "1 Si–Si of 2.38 Å, 2 Si–Si of 2.51 Å, 4 Ti–Si of 2.58 Å, 2 Ti–Si of 2.66 Å, 2 Ti–Si of 2.81 Å", "outermost_atoms": "1 Si on the upper face and 1 Ti + 1 Si on the lower", "shape": "it shares one atomic plane's atoms between the sides"}, "work_J_per_m2": 3.83}, {"start": "a shake of the best", "work_J_per_m2": 3.28}, {"start": "the potential's lowest", "cells": 2, "work_J_per_m2": 3.56}, {"start": "the potential's lowest", "cells": 2, "cut": "another, which is stepped", "work_J_per_m2": 3.41}], "relaxed_slab_r2SCAN": {"work_function_eV": 4.48, "outermost_atoms_of_either_face": [{"element": "Si", "depth_ang": 0.0, "moved_outwards_ang": 0.1, "moved_sideways_ang": 0.18, "neighbours_ang": "1 Si at 2.345, 2 Ti at 2.658, 2 Ti at 2.677", "bader_charge_e": -0.58}, {"element": "Si", "depth_ang": 0.11, "moved_outwards_ang": -0.01, "moved_sideways_ang": 0.01, "neighbours_ang": "2 Si at 2.443, 3 Ti at 2.673", "bader_charge_e": -0.46}, {"element": "Ti", "depth_ang": 0.19, "moved_outwards_ang": -0.09, "moved_sideways_ang": 0.02, "neighbours_ang": "2 Si at 2.520, 1 Si at 2.574, 2 Si at 2.658, 2 Si at 2.670", "bader_charge_e": 1.25}, {"element": "Si", "depth_ang": 1.8, "moved_outwards_ang": 0.08, "moved_sideways_ang": 0.01, "neighbours_ang": "2 Si at 2.443, 2 Si at 2.548, 1 Ti at 2.574, 2 Ti at 2.674, 1 Ti at 2.739", "bader_charge_e": -0.5}, {"element": "Ti", "depth_ang": 1.87, "moved_outwards_ang": 0.02, "moved_sideways_ang": 0.03, "neighbours_ang": "2 Si at 2.579, 6 Si at 2.676, 2 Si at 2.774", "bader_charge_e": 1.25}], "structure": {"cell_ang": [[3.526, 0.0, 0.0], [1.763, 6.762, 0.0], [0.0, 0.0, 28.5]], "atoms_ang": ["Ti -1.763 5.388 6.344", "Si -1.763 -3.377 6.256", "Si -1.763 0.606 6.150", "Ti -1.763 -5.397 8.016", "Si -1.763 3.375 7.948", "Si -1.763 -0.777 8.044", "Ti -1.763 5.364 9.831", "Si -1.763 -3.396 9.787", "Si -1.763 0.798 9.812", "Ti -1.763 -5.369 11.602", "Si -1.763 3.391 11.576", "Si -1.763 -0.778 11.598", "Ti -1.763 5.366 13.380", "Si -1.763 -3.385 13.380", "Si -1.763 0.787 13.380", "Ti -1.763 -5.366 15.163", "Si -1.763 3.385 15.163", "Si -1.763 -0.787 15.163", "Ti -1.763 5.369 16.941", "Si -1.763 -3.391 16.966", "Si -1.763 0.778 16.945", "Ti -1.763 -5.364 18.712", "Si -1.763 3.396 18.755", "Si -1.763 -0.798 18.731", "Ti -1.763 5.397 20.526", "Si -1.763 -3.375 20.595", "Si -1.763 0.777 20.499", "Ti -1.763 -5.388 22.198", "Si -1.763 3.377 22.287", "Si -1.763 -0.606 22.393"]}}, "run_times": ["r²SCAN relaxation of the crystal, in VASP (6 atoms): 825 s on 32 vCPUs (AMD EPYC).", "a search of cuts and their faces on the learned potential PET-MAD, 2 runs (30 atoms): 422 to 450 s each on 16 vCPUs (AMD EPYC, Intel Xeon).", "r²SCAN relaxation of a slab, in VASP, 9 runs (30 to 60 atoms): 278 to 3,554 s each on 32 vCPUs (AMD EPYC, Intel Xeon).", "r²SCAN trial of moments, in VASP (30 atoms): 486 s on 32 vCPUs (AMD EPYC).", "r²SCAN relaxation of a slab, from a shake, in VASP (30 atoms): 1,181 s on 32 vCPUs (AMD EPYC).", "r²SCAN single point of a slab, in VASP, 5 runs (30 atoms): 360 to 1,480 s each on 32 vCPUs (AMD EPYC, Intel Xeon).", "r²SCAN single point of the closed cell, in VASP (30 atoms): 653 s on 32 vCPUs (AMD EPYC).", "r²SCAN single point of a partly opened cut, in VASP, 11 runs (30 atoms): 454 to 762 s each on 32 vCPUs (AMD EPYC, Intel Xeon).", "PBEsol relaxation of the crystal, in VASP (6 atoms): 155 s on 32 vCPUs (AMD EPYC).", "PBEsol single point of the closed cell, in VASP (30 atoms): 194 s on 32 vCPUs (AMD EPYC).", "PBEsol single point of a slab, in VASP, 2 runs (30 atoms): 403 to 444 s each on 32 vCPUs (AMD EPYC).", "PBEsol single point of a partly opened cut, in VASP (30 atoms): 374 s on 32 vCPUs (AMD EPYC).", "RPBE relaxation of the crystal, in VASP (6 atoms): 186 s on 32 vCPUs (Intel Xeon).", "RPBE single point of the closed cell, in VASP (30 atoms): 293 s on 32 vCPUs (AMD EPYC).", "RPBE single point of a slab, in VASP, 2 runs (30 atoms): 341 to 430 s each on 32 vCPUs (AMD EPYC, Intel Xeon).", "RPBE single point of a partly opened cut, in VASP (30 atoms): 318 s on 32 vCPUs (AMD EPYC).", "r²SCAN+rVV10 single point of the closed cell, in VASP (30 atoms): 479 s on 32 vCPUs (AMD EPYC).", "r²SCAN+rVV10 single point of a slab, in VASP, 2 runs (30 atoms): 674 to 932 s each on 32 vCPUs (AMD EPYC).", "r²SCAN+rVV10 single point of a partly opened cut, in VASP (30 atoms): 709 s on 32 vCPUs (AMD EPYC).", "a search of faces in a wider cell on the learned potential PET-MAD, 4 runs (60 atoms): 406 to 1,420 s each on 16 vCPUs (AMD EPYC, Intel Xeon).", "r²SCAN phonons and stiffness of the unstrained crystal, in VASP (36 atoms): 14,177 s on 32 vCPUs (AMD EPYC)."]}